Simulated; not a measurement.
{"formula": "Rh2SnBi", "space_group": "P-6m2", "property": "plasma frequency and Fermi velocity", "method": {"name": "r²SCAN", "program": "The DFT code and BoltzTraP2 26.3.1", "known_error": "In our tests on 28 metals, its plasma frequencies missed the measured ones by 13% in the median and were mostly too high, most of all in the magnets Fe and FeSn, at 1.7 and 2.6 times the measured."}, "notes": ["BoltzTraP2 interpolated the bands from 210 irreducible k-points. The sums over the Fermi surface are at 300 K, without spin–orbit coupling. The plasma frequency is Drude's, unscreened. All electrons are taken to have one mean free path λ, which isn't calculated. Correlations that make electrons heavier are left out."], "structure": {"cell": {"a": 4.036, "c": 5.676}, "sites": [["Rh", "2g", 0, 0, 0.2446], ["Sn", "1c", "1/3", "2/3", 0], ["Bi", "1f", "2/3", "1/3", 0.5]], "relaxed_in": "r²SCAN", "starting_structure": "a calculated one, made by putting other elements into a structure from the Materials Project or the Crystallography Open Database and relaxing it with the learned potential PET-OMat"}, "values": {"plasma_frequency_eV": 6.38, "rms_fermi_velocity_1e5_m_per_s": 8.35, "resistivity_times_mean_free_path_1e-16_ohm_m2": 10.2, "lowest_plasma_frequency_eV": 4.97, "highest_plasma_frequency_eV": 6.98, "resistivity_times_mean_free_path_along_best_axis_1e-16_ohm_m2": 8.67, "resistivity_times_mean_free_path_along_worst_axis_1e-16_ohm_m2": 16.0}, "ground_state": {"method": "r²SCAN", "program": "dft", "energy_above_hull_meV_per_atom": 17, "magnetic_order": "none"}, "notes_on_the_results": {"notes": ["The plasma frequency is 6.98 eV in the ab plane and 4.97 along c, with a root mean square of 6.38. On their own k-mesh, these sums have 0.45 states per eV and atom at the Fermi level.", "The resistivity times λ is 8.67 × 10⁻¹⁶ Ω m² in the ab plane and 16.0 along c, with a harmonic mean of 10.2.", "The remaining notes are on the crystal's structure and ground state.", "The crystal lies 17 meV per atom above another structure of this formula, one from OQMD in space group P2_1/c."]}, "run_times": {"this_property": ["r²SCAN single point with band energies, 3 runs (4 atoms, 700 k-points): from 12 s (bands at 95 k-points) to 22 s (bands at 320 k-points) on 4 vCPUs (AMD EPYC), summing to 48 s.", "BoltzTraP2, band interpolation and Boltzmann transport, 2 runs (4 atoms, 4 bands): 10 s (95 irreducible k-points) and 13 s (210 irreducible k-points) on 4 vCPUs (AMD EPYC).", "Together these used 4.7 vCPU-minutes."]}}